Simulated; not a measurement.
{"formula": "CsFeInCl6", "space_group": "C2", "property": "relaxed structure and formation energy", "method": {"name": "r²SCAN+U+rVV10 (U = 2.5 eV on Fe)", "program": "dft", "known_error": "On oxides and halides with a U in our tests, it missed measured formation enthalpies by 0.03 eV per atom and volumes by 2% on average. Its competing phases and elements may have used any of our builds. Put on one zero, their energies agreed within 0.13 meV per atom in nine of ten, but about one magnetic run in fifty ended in another state."}, "notes": ["A learned potential took the relaxation's first steps, and DFT finished it. No distortion of lower symmetry was looked for, except any that an order of spins or orbitals brings, so the crystal may be unstable against one.", "The hull is built from a list of measured and predicted phases of these elements, in the same method. Most of those were relaxed by a learned potential and then loosely by DFT, which in a few left the potential's cell as it was.", "The energies of the metals with a U, and of O₂, F₂ and Cl₂, each have a shift that is fitted to measured formation enthalpies.", "A label such as Cl1 counts that element's sites, in the structure's order.", "The crystal's structure is within 0.1 Å of space group P312.", "The formation energy is relative to bcc Cs, Fe's fitted energy, fcc In and Cl₂'s fitted energy.", "Our list of phases has no other structure of this formula, so none was compared.", "In our tests on five chlorides and bromides, the gap in r²SCAN with a U was up to 1.5 eV too narrow.", "r²SCAN+U+rVV10 can choose the wrong magnetic order, or give one to a crystal that really has none.", "With a U, an order of the d orbitals can distort a crystal far more than it really does."], "caution": "Some of these results are doubtful; see the notes after them.", "values": {"formation_energy_eV_per_atom": -1.548, "energy_above_hull_meV_per_atom": 31, "band_gap_eV": 3.02, "gap_is_direct": true, "least_direct_gap_eV": 3.02, "density_g_per_cm3": 3.03, "volume_Å3_per_atom": 31.46, "magnetic_order": "ferromagnetic", "kind_of_order_is_decided_in_this_method": false, "net_moment_μB_per_formula_unit": 4.0, "dimensions_of_bonding": 3, "is_polar": false, "nearest_neighbours_Å": {"Fe–Cl": 2.47, "In–Cl": 2.52, "Cs–Cl": 3.42}, "neighbours": {"Cs": "6 Cl (4 at 3.42 and 2 at 3.43 Å)", "Fe": "6 Cl (2 at 2.47, 2 at 2.49 and 2 at 2.51 Å) [FeCl₆ octahedron, angles 84 to 96°]", "In": "6 Cl (2 at 2.52 and 4 at 2.53 Å) [InCl₆ octahedron, angles 82 to 98°]", "Cl1": "1 Fe at 2.49 Å, 1 In at 2.53 Å (Fe–Cl–In 97°) and 1 Cs at 3.42 Å", "Cl2": "1 Fe at 2.47 Å, 1 In at 2.53 Å (Fe–Cl–In 96°) and 1 Cs at 3.43 Å", "Cl3": "1 Fe at 2.51 Å, 1 In at 2.52 Å (Fe–Cl–In 96°) and 1 Cs at 3.42 Å"}, "shortest_distances_of_other_pairs_Å": {"Fe–In": 3.73}, "lowest_mixture_of_other_formulas": [{"formula": "Cs3In2Cl9", "space_group": "R-3c", "share_of_atoms": 0.518, "formation_energy_eV_per_atom": -1.87, "structure_is_from": "the Materials Project"}, {"formula": "FeCl2", "space_group": "C2/m", "share_of_atoms": 0.333, "formation_energy_eV_per_atom": -1.217, "structure_is_from": "the Materials Project"}, {"formula": "InCl3", "space_group": "C2/m", "share_of_atoms": 0.148, "formation_energy_eV_per_atom": -1.377, "structure_is_by_analogy": true}], "energy_above_that_mixture_meV_per_atom": 31}, "structure": {"cell": {"a": 6.496, "b": 11.216, "c": 7.772, "beta": 90.31}, "sites": [["Cs", "2a", 0, 0, 0], ["Fe", "2b", 0, 0.6681, 0.5], ["In", "2b", 0, 0.3323, 0.5], ["Cl", "4c", 0.1322, 0.5027, 0.6834], ["Cl", "4c", 0.1803, 0.8156, 0.6832], ["Cl", "4c", 0.1881, 0.1847, 0.6872]], "relaxed_in": "r²SCAN+U+rVV10 (U = 2.5 eV on Fe)", "before_relaxation": {"source": "a calculated one from the Alexandria database", "space_group": "P312", "cell": {"a": 6.635, "c": 7.768}, "sites": [["Cs", "1a", 0, 0, 0], ["Fe", "1d", "1/3", "2/3", 0.5], ["In", "1f", "2/3", "1/3", 0.5], ["Cl", "6l", 0.0094, 0.3854, 0.6859]]}}, "notes_on_the_results": {"notes": ["Another state ties with parallel spins, which are shown by convention.", "The lowest orders that were compared lie within 1 meV per magnetic atom of each other, so in this method the crystal would order only below about 10 K, if at all, unless other pairs of spins couple more strongly.", "The crystal's relaxation began in space group P312 with 9 atoms in the primitive cell, and didn't keep that symmetry.", "Through its 6 Cl, Fe shares edges with 3 In. Through its 6 Cl, In shares edges with 3 Fe. That count leaves out Cs.", "The magnetic order is undecided, since the lowest states are too close to rank with confidence.", "The gap depends on the order: in r²SCAN+U+rVV10 and on the same k-points, another state, with opposed spins and no net moment, has a gap that is 0.07 eV wider.", "Occupations of the d shells' natural orbitals, out of 1 for each spin, with U = 2.5 eV on Fe: Fe, majority 1.00 × 5 and minority 0.99, 0.12, 0.10, 0.03 × 2.", "The electrons with a U may settle in several states, and this is the lowest that a search found in this cell. The orbitals with a U have less symmetry than the starting structure, and the atoms were free to follow.", "The band gap is direct, at a point near k = (0.5, 0, −0.28). Both edges of the gap belong to the minority spin. The valence bands are as high at the zone-boundary point k = (0.5, 0.5, −0.5), to within 0.01 eV. The conduction bands are as low at Γ, to within 0.01 eV. Here k is in the reciprocal axes of the conventional cell."]}, "run_times": {"relaxation_and_ground_state": ["The learned potential PET-OMat, first guess at the structure, which DFT may not use (9 atoms): 10 s on 4 vCPUs (AMD EPYC).", "r²SCAN+U+rVV10 single point, 15 runs: from 11 s (9 atoms, 3×3×3 k-mesh, light settings) to 37 s (18 atoms, 12 k-points, spin-polarised, light settings) on 4 vCPUs (Intel Xeon), summing to 6.9 min.", "r²SCAN+U+rVV10 single point, 2 runs (18 atoms, 12 k-points, spin-polarised, light settings): 16 to 19 s each on 16 vCPUs (Intel Xeon).", "r²SCAN+U+rVV10 search for the lowest filling of the orbitals, 3 runs (9 atoms, 12 k-points, spin-polarised, light settings): 33 s to 4.2 min each on 4 vCPUs (Intel Xeon), summing to 8.0 min.", "r²SCAN+U+rVV10 relaxation, 6 runs (spin-polarised): from 25 s (9 atoms, 32 k-points, 4 steps) to 85 s (18 atoms, 90 k-points, 2 steps) on 16 vCPUs (Intel Xeon), summing to 4.2 min.", "r²SCAN+U+rVV10 single point with band energies, 2 runs (9 atoms, 180 k-points, spin-polarised): 40 s (bands at 26 k-points) and 48 s (bands at 77 k-points) on 16 vCPUs (Intel Xeon).", "Together these used 2.7 vCPU-hours."]}}